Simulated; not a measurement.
{"formula": "GeSiCl", "space_group": "P-3m1", "property": "spin–orbit splittings at the band edges", "method": {"name": "r²SCAN with spin–orbit coupling", "program": "dft", "known_error": "In our tests on 11 semiconductors with no atom heavier than tellurium, r²SCAN's split-off energies were typically 5% under the measured ones (in Carrier and Wei, arXiv:cond-mat/0403409), while its gaps are usually too narrow, and its spin splittings have had only one test against measurement (Sakano et al., arXiv:1205.3005)."}, "notes": ["The bands, and so the gap, were made self-consistent with spin–orbit coupling, with no atom moved.", "The crystal has an inversion, which with time reversal keeps every level twofold, so no band's spins are split.", "The remaining notes are on the crystal's structure and ground state.", "The gap in r²SCAN+rVV10 is typically 20 to 30% too narrow, by our tests."], "values": {"r²SCAN_gap_without_the_coupling_eV": 1.39, "r²SCAN_gap_with_the_coupling_eV": 1.34, "valence_top_at": "A", "conduction_bottom_at": "M", "valence_spin_splitting_meV": 0, "valence_spin_splitting_coefficient_α_eV_Å": 0, "conduction_spin_splitting_meV": 0, "conduction_spin_splitting_coefficient_α_eV_Å": 0}, "structure": {"cell": {"a": 3.919, "c": 10.916}, "sites": [["Ge", "2c", 0, 0, 0.1119], ["Si", "2d", "1/3", "2/3", 0.1824], ["Cl", "2d", "1/3", "2/3", 0.3713]], "relaxed_in": "r²SCAN+rVV10", "starting_structure": "a calculated one from the Alexandria database"}, "ground_state": {"method": "r²SCAN+rVV10", "program": "dft", "energy_above_hull_meV_per_atom": 69, "magnetic_order": "none"}, "notes_on_the_results": {"notes": ["Without the coupling, neither edge is a threefold level that lies clear of the other bands, so no split-off energy is given."]}, "run_times": {"this_property": ["r²SCAN single point, 2 runs (6 atoms): 5 s (72 k-points) and 8 s (400 k-points) on 4 vCPUs (Intel Xeon).", "r²SCAN single point with band energies, 2 runs (6 atoms, 72 k-points): 5 s (bands at 9 k-points) and 10 s (bands at 54 k-points) on 4 vCPUs (Intel Xeon).", "r²SCAN+SOC single point with band energies (6 atoms, 72 k-points, with a search for the band edges over many further k-points): 5 s on 16 vCPUs (Intel Xeon).", "Together these used 3.2 vCPU-minutes."]}}